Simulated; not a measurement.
{"formula": "Tm2Rh3Ge5", "space_group": "C2/c", "property": "Bader charges", "method": {"name": "r²SCAN, with Bader's analysis of the density", "program": "our DFT code", "known_error": "In our tests on ten compounds of lanthanides with 4f in the core, our DFT code's charge on the lanthanide was 0.03 to 0.08 e higher than VASP's, and no other element's differed by more."}, "notes": ["Sites are numbered by element in the order of the structure's list, and are given only where an element's atoms differ by 0.05 e or more.", "A Bader charge is not an oxidation state: in a salt it's usually smaller, and in an alloy it also counts how the atoms share the space.", "Our own script averages the atoms' charges, and gives any maximum of the density on a bond between two like atoms of a non-metal or metalloid to those atoms.", "Electrons between the atoms, as in an electride, count as an atom's unless the density has a maximum there.", "The remaining notes are on the crystal's structure and ground state.", "Tm is calculated as trivalent, with its 4f electrons held in the core, so their moment and levels are left out. Its PAW file is pslibrary's, regenerated with an added f projector that was set by agreement with VASP."], "structure": {"cell": {"a": 11.566, "b": 11.815, "c": 5.864, "beta": 119.66}, "sites": [["Tm", "8f", 0.227, 0.1362, 0.2268], ["Rh", "4e", 0, 0.5007, 0.25], ["Rh", "8f", 0.1068, 0.1433, 0.6111], ["Ge", "4e", 0, 0.0027, 0.25], ["Ge", "4e", 0, 0.2797, 0.25], ["Ge", "4e", 0, 0.7169, 0.25], ["Ge", "8f", 0.1653, 0.4036, 0.1654]], "relaxed_in": "r²SCAN", "starting_structure": "a calculated one from the Materials Project"}, "values": {"mean_charges_e": {"Tm": 1.7, "Rh": -0.9, "Ge": -0.14}, "charges_of_unlike_sites_e": {"Rh1": -0.63, "Rh2": -1.04, "Ge1": -0.06, "Ge2": -0.11, "Ge3": -0.07, "Ge4": -0.22}, "mean_basin_volumes_Å3": {"Tm": 15.6, "Rh": 19.3, "Ge": 17.0}}, "ground_state": {"method": "r²SCAN", "program": "our DFT code", "energy_above_hull_meV_per_atom": 21, "magnetic_order_without_4f_moments": "none"}, "run_times": {"this_property": ["Our DFT code, r²SCAN single point with Bader charges (20 atoms, 288 k-points): 59 s on 16 vCPUs (AMD EPYC)."]}}